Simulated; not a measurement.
{"formula": "Y4Si2O7S3", "space_group": "I4_1/amd", "property": "point defect", "of": {"defect": "O vacancy", "site": ["O", "32i", 0.1224, 0.1089, 0.0415]}, "method": {"name": "DD-RSH-CAM supercell at one k-point, with the atoms held where r²SCAN left them after a search in PBEsol, and corrected for its size", "program": "VASP 6.6.1, with our DFT code for the band gap and the permittivities, and pydefect 0.10.1 for the correction", "known_error": "Seven anion vacancies' levels were 0.2 eV from measured ones on average."}, "notes": ["Only the nearest neighbours are listed, so longer bonds may be left out.", "In our tests on nine oxides of Zn, Cd or main-group metals, DD-RSH-CAM's gap was always wider than the measured one, by 0.7 eV on average. So this gap may be too wide, and levels may lie nearer one edge or both than is given.", "The remaining notes are on the crystal's structure and ground state.", "The gap in r²SCAN is typically 20 to 30% too narrow, by our tests."], "caution": "Some of these results are doubtful; see the notes after them.", "structure": {"origin_choice": 2, "cell": {"a": 11.674, "c": 13.638}, "sites": [["Y", "16g", 0.1718, 0.4218, 0.875], ["Y", "16h", 0, 0.0136, 0.3409], ["Si", "16h", 0, 0.1249, 0.0961], ["O", "8e", 0, 0.25, 0.1482], ["O", "16h", 0, 0.0178, 0.1738], ["O", "32i", 0.1224, 0.1089, 0.0415], ["S", "4a", 0, 0.75, 0.125], ["S", "4b", 0, 0.25, 0.375], ["S", "16f", 0.3535, 0, 0]], "relaxed_in": "r²SCAN", "starting_structure": "a measured one from the Crystallography Open Database"}, "values": {"host_band_gap_eV": 4.2, "stable_charges": [2, 0], "further_charges_may_be_stable": true, "transition_levels": [{"charges": "+2/0", "above_valence_band_eV": 2.15, "below_conduction_band_eV": 2.04}]}, "ground_state": {"method": "r²SCAN", "program": "our DFT code", "energy_above_hull_meV_per_atom": 0, "magnetic_order": "none"}, "notes_on_the_results": {"notes": ["Charges from +2 to 0 were calculated, in a supercell of 64 atoms whose images lie 10.7 Å apart. There, at one mean-value k-point, away from Γ, VASP relaxed eight defect structures with PBEsol, and then, with r²SCAN, the best at each charge that the defect held. A relaxation stops, often at its first step in the second functional, once it is predicted to gain under 4 meV more in the first or 8 meV in the second, and that gain is counted. One that runs out of steps may have up to 50 meV left. The size correction (after Kumagai and Oba) uses a static permittivity of 16.4 to 19.5 by axis. Of three sites it is on the one that is lowest at a charge of +2, by 0.20 and 2.35 eV in PBEsol. Its other charges were started only there, and on another site its levels may differ.", "VASP then ran DD-RSH-CAM on three of the defect's structures and on the perfect cell, with the atoms held. Those are the states that were stable in r²SCAN or might become so, and the hybrid hasn't tested any other charge. The valence-band top is the perfect cell's highest level, moved by r²SCAN's step from its k-point to the true top, and the gap of 4.2 eV is DD-RSH-CAM's by our DFT code. DD-RSH-CAM's share of exact exchange falls from 100% at short range to 21% at long range, which is the inverse of the crystal's electronic permittivity, and is half way between at 0.3 Å.", "As the Fermi level rises through the gap, the defect's charge goes from +2 to 0. (+2/0) lies 2.15 eV above the valence-band top and 2.04 eV below the conduction-band bottom. It takes more than one electron at once (negative U), and there the charge +1 lies 0.58 eV higher. No negative state was found to be stable in the gap.", "Counting from the valence-band top, the study from r²SCAN's energies, in HSE06's gap of 3.5 eV, has (+2/0) at 1.52 eV. That puts (+2/0) 2.01 eV below HSE06's conduction-band bottom.", "At a charge of +2, one S atom nearby moves 1.1 Å towards the site, and then has 1 Si at 2.11 Å and 2 Y at 2.65 to 2.87 Å. At a charge of 0, its nearest Si (at first 1.62 Å away) moves about 0.2 Å inwards.", "No run was made at a negative charge, since the search stops where PBEsol shows no level of the defect's own for more electrons, so such a state isn't ruled out."]}, "run_times": {"this_property": ["Our DFT code, r²SCAN DFPT permittivity and Born charges with their ground state (64 atoms, 16 k-points, further k-points of its own for the field's response): 68 s on 16 vCPUs (AMD EPYC).", "Our DFT code, RPA@r²SCAN dielectric matrix at one q-point with its ground state (64 atoms, 1 k-point, 3,876 empty bands, 100 eV screening cutoff): 4.9 min on 16 vCPUs (AMD EPYC).", "Our DFT code, DD-RSH-CAM single point (64 atoms, 16 k-points): 4.4 min on 32 vCPUs (AMD EPYC).", "Our DFT code, DD-RSH-CAM's screened stand-in single point with band energies (64 atoms, 16 k-points, bands at 1 k-point): 8.8 min on 32 vCPUs (AMD EPYC).", "Our DFT code, r²SCAN single point (64 atoms, 16 k-points): 24 s on 4 vCPUs (Intel Xeon 6975P-C).", "Our DFT code, HSE06 single point with band energies (64 atoms, 16 k-points, bands at 1 k-point): 4.5 min on 32 vCPUs (AMD EPYC).", "Our DFT code, r²SCAN single point with band energies (64 atoms, 3×3×3 k-mesh, bands at 4 k-points): 14 s on 16 vCPUs (AMD EPYC).", "Our DFT code, r²SCAN DFPT Γ-point phonons, permittivity and Born charges with their ground state (64 atoms, 16 k-points, further k-points of its own for the field's response): 3.7 min on 16 vCPUs (AMD EPYC).", "pydefect, finite-size charge corrections, 10 runs: 2 to 3 s each on 4 vCPUs, summing to 23 s.", "Its runs, timed or not, include those on the perfect crystal, and the semilocal search for the defect's structures."]}}